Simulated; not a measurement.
{"property": "capture of carriers at a defect's level", "host": "Hf₀.₅Zr₀.₅O₂ in hafnia's polar orthorhombic form, with Hf and Zr in alternate (001) planes", "formula": "HfZrO4", "space_group": "Pc", "defect": "Al on a site of Zr next to Ti on a site of Hf", "symbol": "Al_Zr–Ti_Hf", "level": "(0/-1)", "series": ["Capture at the levels of Al_Zr–Ti_Hf in Hf₀.₅Zr₀.₅O₂ in hafnia's polar orthorhombic form, with Hf and Zr in alternate (001) planes", "Capture at the (0/-1) level of Al_Zr in Hf₀.₅Zr₀.₅O₂ in hafnia's polar orthorhombic form, with Hf and Zr in alternate (001) planes, alone and with a neighbouring defect", "Capture at the (0/-1) level of Ti_Hf in Hf₀.₅Zr₀.₅O₂ in hafnia's polar orthorhombic form, with Hf and Zr in alternate (001) planes, alone and with a neighbouring defect"], "method": "Every value is calculated by DFT, and not measured, in our plane-wave PAW DFT code. Each is under its method's name: the screened hybrid HSE06; DD-r²SCAN, which is r²SCAN with a share of 1/ε∞ = 0.205 of unscreened exact exchange; the middle-range hybrid HISS; or plain r²SCAN, whose gap is too narrow. The cell has 144 sites, on r²SCAN's lattice, with one mean-value k-point and smooth cutoffs centred on 510 eV (HSE06 and HISS) and 540 eV (DD-r²SCAN and r²SCAN). Each charge's start came from a search of many sites, shapes and spins in r²SCAN and HSE06, on an earlier build. HSE06 relaxed those starts. To find two states that a downhill path joins, one charge's structure is then given the other charge and relaxed. Each method relaxed both states at those spins, and followed each along the line through the minima, with closed shells kept unpolarised. Lower electronic states were searched for at both minima's structures, and not at the other points. The points take a looser SCF tolerance than the default, which moved a test's energy by under 0.2 meV. Where the carrier leaves its orbital on the defect, the difference of the two curves is extended as a straight line. Levels have Kumagai and Oba's correction (Phys. Rev. B 89, 195205), and count from that method's own band edges. The ions beyond the cell are added, as a second vibration that a point charge displaces, to the relaxation energies, Huang–Rhys factors, light, barriers and cross-sections. Cross-sections follow Alkauskas, Yan and Van de Walle (Phys. Rev. B 90, 075202), on each method's anharmonic curves. All take HSE06's electron–phonon coupling with the bands within 26 meV of the edge, uncorrected for the cell's charge, and a point charge's Sommerfeld factor at HSE06's harmonic mean mass. That analysis is by our own code. There is no spin–orbit coupling, dispersion term, vibrational entropy or narrowing of the gap by vibrations.", "lab_check": {"result": "This kind missed most of the marks that were set before it was compared with measurements. Only its levels passed. The figures are HSE06's, mostly for Si, Ge and GaN, and no gate oxide or silicon nitride was checked.", "levels": "Passed in HSE06 and DD-r²SCAN, and missed in the other two. 55 of 57 were found, and missed by 0.13 eV on average (10% of the gap), and by up to 0.67. DD-r²SCAN's missed by 0.13, HISS's by 0.18 and r²SCAN's by 0.28. Differences within a host missed by 0.14 eV, which is 90% of their mean size, though those over 0.2 eV had the right sign in 93% of pairs. The only three in oxides (Ga₂O₃ and ZnO) were all about 0.4 eV too shallow (34 to 71% of their depth). HSE06's gaps of GaN and AlN are 8% too narrow, and the other hybrids' 5 to 16% too wide. Oxides' gaps may be further off.", "relaxation_energies": "Missed. 20 were too large by 0.17 eV on average (53% of the measured mean), as an offset and not a factor, and the other hybrids' were larger still. In GaN about 0.07 eV of that comes from how the measured ones are defined. Changes within a host were good to 28%, and those over 0.1 eV had the right sign in 96% of pairs. Ten phonon energies were 37% too low, largely as they leave out the ions beyond the cell.", "light": "Missed. All 16 energies were too low, by 0.45 eV on average (17%; DD-r²SCAN's missed by 12% and HISS's by 11%) and by up to 1.3 in ZnO, though changes over 0.2 eV within a host all had the right sign. Ten widths in GaN were within 11% on average, but their order was unreliable.", "cross_sections": "Missed badly. 30 of 44 got a value. The 16 that release under three times their relaxation energy were off by a median factor of 10, and by up to 10⁵. The other 14 were off by a median factor of about 6,000, and by up to 10¹⁰ or more, nearly all too low, as were all 7 at attractive centres.", "barriers": "Missed. The cross-sections' own had a value for only 11, which missed by 0.02 eV on average, or as much as their size. Of the 16 classical barriers on the curves, 8 were under 0.1 eV, and the rest were 0.12 to 2.3 eV. So a high barrier or a small cross-section here doesn't show that the real capture is slow."}, "known_error": "A random sample, of 69 levels of 25 defects, was repeated in HSE06 in a cell about twice as large, at one k-point. In gaps over 2 eV the levels moved by 0.3% of the gap on average, the relaxation energies by 1.5% of their mean and the barriers by 5% of theirs. In narrower gaps those were 1.3%, 7% and 27%, the last mostly in a few cases. Cross-sections typically moved under twofold, but at worst by over 10⁵ (in Ge). By the later, fuller set of those repeats, about one in nine distances between the minima, and one in seven Huang–Rhys factors, moved by 10% or more. Searching 26 crossings in all coordinates changed their barriers by about 20% of their mean, and lowered 5 by over 0.1 eV. In a small cell, VASP's HSE06 repeated 172 sums of the two relaxation energies to 0.3% of their mean in the wider gaps, and to 0.5% in the narrower. In one more it ended in another electronic state, and was 55% higher. A barrier that rests on an extended curve is rough. Searching 61 defects again, with three times the random moves, found a lower state at 7 of their 183 stable charges (4%).", "definitions": "Q is the mass-weighted distance along the straight line from the higher charge's minimum (x = 0) to the lower's (x = 1). A charge's relaxation energy is its energy at the other's structure above its own minimum. Its phonon energy is from the cell's curvature along Q about that minimum, and its Huang–Rhys factor counts the phonons in its relaxation. A barrier on the curves is the least classical energy at which the two states meet, with the carrier at its band's edge. Tunnelling or a crossing off the line can make a real activation energy far lower, and a repulsive centre's field adds to it. Marcus's is (released − λ)²/4λ, for the mean relaxation energy λ, where the two are within twofold. A capture is inverted if it releases more than the final charge's relaxation energy. Light's energies are vertical ones, between the level and that band's edge. They're given where they lie in the gap and both charges keep the carrier on the defect, and don't show that it glows. A width is at half height, for a Gaussian. It takes one vibration along the line for all those in the cell, and so is narrower than they would give wherever soft and stiff ones both take part. A cross-section is for direct capture by many phonons alone, into one final structure, and is the coefficient over √(3kT/m), with the density-of-states mass. It leaves out capture through excited or hydrogen-like states, other vibrations, Auger capture and light, so a real one can be far larger. The carrier is taken to be in its band, though many oxides trap holes by themselves. A host's atom between the sites, with an empty site beside it, has sometimes just swung aside by about 1 Å, with its bonds whole. A small v is a vacancy.", "notes_with_values_in_HSE06_unless_they_name_another_method": ["In this host HSE06 traps a hole with no defect, about 0.35 eV from its band's edge. So a defect binds one only by as much as its level is deeper than that.", "Some of these results are doubtful; see the notes after them."], "band_gap_eV": {"HSE06": 5.62, "DD-r²SCAN": 6.33, "HISS": 6.49, "r²SCAN": 4.47}, "level_above_valence_band_eV": {"HSE06": 0.98, "DD-r²SCAN": 1.41, "HISS": 1.55, "r²SCAN": 0.32}, "distance_between_the_minima_u½Å": {"HSE06": 3.34, "DD-r²SCAN": 3.43, "HISS": 3.49, "r²SCAN": 2.89}, "longest_move_of_an_atom_Å": {"HSE06": 0.2, "DD-r²SCAN": 0.21, "HISS": 0.22, "r²SCAN": 0.19}, "part_of_each_relaxation_energy_from_ions_beyond_the_cell_eV": 0.29, "states": [{"charge": 0, "net_spin_μB": 1, "structure_in_HSE06": "One Al lies 0.36 Å from a 7-fold site of Zr, with 6 O at 1.91 to 1.98 Å. One Ti lies on a 7-fold site of Hf, with 7 O at 1.88 to 2.61 Å. Those two atoms are 4.29 Å apart.", "relaxation_is_a_rough_one_from_an_extended_curve_in": "HSE06 and r²SCAN", "relaxation_energy_eV": {"HSE06": 1.3, "DD-r²SCAN": 1.38, "HISS": 1.59, "r²SCAN": 0.96}, "phonon_energy_meV": {"HSE06": 28, "DD-r²SCAN": 29, "HISS": 30, "r²SCAN": 27}, "Huang_Rhys_factor": {"HSE06": 39.0, "DD-r²SCAN": 41.0, "HISS": 47.0, "r²SCAN": 29.0}}, {"charge": -1, "net_spin_μB": 0, "structure_in_HSE06": "One Al lies on a 7-fold site of Zr, with 6 O at 1.90 to 2.12 Å. One Ti lies on a 7-fold site of Hf, with 7 O at 1.88 to 2.70 Å. Those two atoms are 4.20 Å apart.", "relaxation_energy_eV": {"HSE06": 1.51, "DD-r²SCAN": 1.56, "HISS": 1.64, "r²SCAN": 1.31}, "phonon_energy_meV": {"HSE06": 33, "DD-r²SCAN": 32, "HISS": 33, "r²SCAN": 34}, "Huang_Rhys_factor": {"HSE06": 41.0, "DD-r²SCAN": 43.0, "HISS": 45.0, "r²SCAN": 34.0}}], "electron_capture": {"reaction": "Al_Zr–Ti_Hf(0) + e⁻ → Al_Zr–Ti_Hf(-1)", "centre": "neutral", "energy_released_eV": {"HSE06": 4.64, "DD-r²SCAN": 4.92, "HISS": 4.94, "r²SCAN": 4.15}, "Marcus's_barrier_eV": {"HSE06": 1.86, "DD-r²SCAN": 2.03, "HISS": 1.71, "r²SCAN": 2.0}, "emitted_light_eV": {"HSE06": 3.13, "DD-r²SCAN": 3.36, "HISS": 3.3, "r²SCAN": 2.84}, "its_width_at_0_K_eV": {"HSE06": 0.57, "DD-r²SCAN": 0.57, "HISS": 0.58, "r²SCAN": 0.57}, "absorbed_light_that_frees_the_carrier_eV": {"DD-r²SCAN": 6.29}, "doubts_on_the_cross_section": "In HSE06 the capture releases over three times its relaxation energy, where one vibration gives far too little, and other routes usually take over.", "direct_multiphonon_cross_section_at_300_K_cm²": {"HSE06": "under 1e-24", "DD-r²SCAN": "under 1e-24", "HISS": "under 1e-24", "r²SCAN": "under 1e-24"}, "in_HSE06": {"coupling_eV_per_u½Å": 0.0069, "coupling_taken_at": "Al_Zr–Ti_Hf(0)", "Sommerfeld_factor_at_300_K": 1.0}}, "hole_capture": {"reaction": "Al_Zr–Ti_Hf(-1) + h⁺ → Al_Zr–Ti_Hf(0)", "centre": "attractive", "energy_released_eV": {"HSE06": 0.98, "DD-r²SCAN": 1.41, "HISS": 1.55, "r²SCAN": 0.32}, "barrier_rests_on_an_extended_curve_in": "HSE06, DD-r²SCAN and r²SCAN", "barrier_on_the_curves_eV": {"HSE06": 0.02, "DD-r²SCAN": 0.0, "HISS": 0.0}, "Marcus's_barrier_eV": {"HSE06": 0.03, "DD-r²SCAN": 0.0, "HISS": 0.0, "r²SCAN": 0.15}, "absorbed_light_that_frees_the_carrier_eV": {"HSE06": 2.49, "DD-r²SCAN": 2.97, "HISS": 3.2, "r²SCAN": 1.63}, "doubts_on_the_cross_section": "A value over 1.7e-14 cm² passes what s-wave scattering allows at 300 K, so it only shows that the capture is very fast.", "direct_multiphonon_cross_section_at_300_K_cm²": {"HSE06": 7.8e-14, "DD-r²SCAN": 1.8e-13, "HISS": 1.8e-13, "r²SCAN": 1.6e-15}, "its_range_among_the_hybrids_in_decades": 0.4, "in_HSE06": {"coupling_eV_per_u½Å": 0.024, "coupling_taken_at": "Al_Zr–Ti_Hf(0)", "Sommerfeld_factor_at_300_K": 9.0, "coefficient_at_300_K_cm³_per_s": 5.8e-07, "cross_section_cm²": {"150 K": 1.5e-13, "450 K": 5.3e-14}, "its_activation_energy_near_300_K_eV": -0.02}}, "agreement_between_methods": {"the_level_lies": {"in the gap's lower half": "HSE06, DD-r²SCAN, HISS and r²SCAN"}, "the_lower_barrier_on_the_curves_is": {"the hole's": "HSE06, DD-r²SCAN, HISS and r²SCAN"}, "the_electron's_capture_is": {"inverted": "HSE06, DD-r²SCAN, HISS and r²SCAN"}, "the_hole's_capture_is": {"not inverted": "HSE06, HISS and r²SCAN", "inverted": "DD-r²SCAN"}, "range_of_λ_among_the_hybrids_as_percent_of_its_mean": 14}, "atoms_in_HSE06": {"orbital_that_takes_the_carrier": "By Löwdin's projections at x = 0.5 and one k-point, which can make like atoms differ, it has 68% on O8 (mostly p) and 9% on O9 (mostly p), and 2% on the half of the atoms that is furthest from the defect.", "bonds_and_near_distances_that_change_most_Å_from_0_to_-1": ["Zr1–O8 2.463 → 2.174", "Hf1–O8 2.309 → 2.104", "O15–Hf1 2.236 → 2.421", "O5–Al1 1.943 → 2.117", "Zr1–O14 2.053 → 2.144", "O13–Ti1 2.607 → 2.695"], "columns": "atom | place at x = 0, in Å from the defect's middle | move to x = 1, in Å | moments at x = 0 and 1, in μB | Bader charges likewise", "nearest_atoms": ["Al1 | -1.66 0.05 1.36 | 0.08 -0.17 -0.07 | 0.01 0.00 | 2.59 2.59", "Ti1 | 1.66 -0.05 -1.36 | 0.04 -0.01 0.03 | 0.00 0.00 | 2.44 2.43", "O1 | 0.69 -1.50 -2.08 | 0.04 0.02 -0.01 | 0.01 0.00 | -1.30 -1.31", "O2 | 0.47 1.10 -0.44 | 0.03 0.01 -0.03 | 0.01 0.00 | -1.27 -1.27", "O3 | -1.96 -1.00 2.93 | -0.01 -0.02 -0.01 | 0.01 0.00 | -1.47 -1.48", "O4 | -0.16 0.96 2.19 | 0.03 -0.04 -0.01 | 0.00 0.00 | -1.48 -1.47", "O5 | -2.69 1.31 2.41 | 0.02 -0.01 -0.01 | 0.00 0.00 | -1.46 -1.43", "O6 | 2.03 -1.00 0.32 | 0.10 0.01 0.00 | 0.04 0.00 | -1.30 -1.31", "O7 | -2.28 1.25 -0.06 | 0.05 -0.07 -0.02 | 0.00 0.00 | -1.48 -1.47", "O8 | -0.64 -1.37 0.44 | 0.08 -0.16 0.04 | 0.79 0.00 | -0.92 -1.47", "O9 | -3.08 -1.00 0.48 | -0.05 -0.01 -0.03 | 0.08 0.00 | -1.40 -1.44", "O10 | 2.53 1.28 -2.62 | 0.00 -0.01 0.00 | 0.00 0.00 | -1.35 -1.36", "O11 | 3.30 -1.02 -2.13 | 0.03 0.00 -0.01 | 0.00 0.00 | -1.35 -1.35", "O12 | 2.94 1.30 -0.13 | 0.03 0.01 0.00 | 0.00 0.00 | -1.35 -1.35", "O13 | -0.15 1.13 -2.83 | -0.03 0.02 -0.02 | 0.00 0.00 | -1.34 -1.34", "Zr1 | 1.30 -2.67 1.20 | -0.10 0.07 -0.04 | 0.00 0.00 | 2.73 2.73", "Hf1 | -1.08 -2.65 -1.44 | 0.04 0.09 0.14 | 0.00 0.00 | 2.78 2.78", "O14 | 2.61 -3.70 2.40 | -0.02 0.02 -0.02 | 0.00 0.00 | -1.38 -1.39", "O15 | -2.64 -3.68 -2.65 | -0.03 -0.03 -0.01 | 0.00 0.00 | -1.39 -1.38"]}, "curves_in_HSE06": {"columns": "x | Q in u½Å | the cell's energy in eV above its own minimum, of Al_Zr–Ti_Hf(0) | of Al_Zr–Ti_Hf(-1). Brackets mark a point that the curve leaves out, as one charge's electrons are changing their state there or before it, and a dash one that wasn't obtained.", "points": ["-1.52 | -5.08 | 2.618 | 6.940", "-1.13 | -3.77 | 1.410 | 5.043", "-0.75 | -2.49 | 0.605 | 3.475", "-0.36 | -1.22 | 0.142 | 2.192", "0.00 | 0.00 | 0.000 | 1.226", "0.25 | 0.83 | 0.066 | 0.712", "0.50 | 1.67 | 0.262 | 0.328", "0.75 | 2.50 | 0.574 | 0.085", "1.00 | 3.34 | (0.914) | 0.000", "1.32 | 4.42 | (1.067) | 0.158", "1.62 | 5.42 | – | 0.623", "1.91 | 6.39 | – | 1.427", "2.20 | 7.35 | – | 2.631"]}, "host_crystal": {"primitive_cell_Å": ["0.0000 5.0511 0.0000", "-0.0077 0.0000 5.0781", "5.2654 0.0000 -0.0080"], "supercell_matrix": [[-2, 1, -1], [1, -2, -1], [-1, -2, 1]], "nearest_image_Å": 12.5, "means_over_directions_in_r²SCAN": {"optical_permittivity": 4.88, "static_permittivity": 23.6, "mean_longitudinal_optical_phonon_meV": 83}, "masses_of_one_band_and_valley_in_HSE06": {"electron": {"density_of_states": 1.8, "harmonic_mean": 1.8}, "hole": {"density_of_states": 2.5, "harmonic_mean": 1.7}}}, "notes_on_the_results": {"notes_with_values_in_HSE06_unless_they_name_another_method": ["The search for starts, in HSE06 or r²SCAN, met a state well under its own lowest Al_Zr–Ti_Hf(0), at this charge or another, in which the host had rearranged further or another defect had formed. That state wasn't taken as a start.", "In DD-r²SCAN the carrier changes its orbital on the defect between the minima. The curves keep to one orbital, so barriers beyond that change are less sure."]}, "run_times": ["HSE06 relaxation and search for lower electronic states in our DFT code, 3 runs (144 atoms): 34 to 40 s each on one H100.", "HSE06 in our DFT code: both charges' relaxations, the points of both curves, and the searches for lower electronic states (144 atoms): 240 s on one H100.", "HSE06 relaxation of the perfect supercell, and band edges in the primitive cell, in our DFT code (144 atoms): 24 s on one H200.", "HSE06 electron–phonon couplings with the band edges in our DFT code (144 atoms): 153 s on one H100.", "DD-r²SCAN in our DFT code: both charges' relaxations, the points of both curves, and the searches for lower electronic states (144 atoms): 313 s on one H100.", "DD-r²SCAN relaxation of the perfect supercell, and band edges in the primitive cell, in our DFT code (144 atoms): 24 s on one H200.", "HISS in our DFT code: both charges' relaxations, the points of both curves, and the searches for lower electronic states (144 atoms): 293 s on one H100.", "HISS relaxation of the perfect supercell, and band edges in the primitive cell, in our DFT code (144 atoms): 34 s on one H200.", "r²SCAN in our DFT code: both charges' relaxations, the points of both curves, and the searches for lower electronic states (144 atoms): 1,265 s on 32 vCPUs (AMD EPYC 9755).", "r²SCAN relaxation of the perfect supercell, and band edges in the primitive cell, in our DFT code (144 atoms): 17 s on 32 vCPUs (AMD EPYC)."]}